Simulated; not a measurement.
{"property": "binding of a point defect to a dislocation", "host": "Si", "host_structure": "diamond-cubic", "dislocation": "perfect 60° dislocation", "burgers_vector": "1/2⟨110⟩, 3.85 Å long", "line": "⟨110⟩", "glide_plane": "{111}", "form": "glide set, with a 5/7 ring and its core atoms paired along the line (rings as seen along the line)", "defect": "Rh in place of Si", "series": ["Substitutes for Si, and its vacancy, at the perfect 60° dislocation (glide set) in Si, by defect", "Rh in place of Si at the dislocations of Si, by dislocation", "Substitutional Rh at the perfect 60° dislocation (glide set) in diamond-cubic elements, by host"], "definition": "The defect's energy in the perfect crystal less that at its best place found at the core, each over the same cell without it, so that a positive value means attraction. The defect is defined by the atoms added and removed, and may take any shape. The main value has the Fermi level at the middle of each method's own gap, and on each side the charge that HSE06 makes stable there, among those found. The cores' own bands keep their filling.", "cell": "A periodic cell of 576 atoms, 15.4 Å long along the line, has two straight dislocations of opposite sign. Each lies 18 Å from the nearest other, and the cell was strained to cancel its mean stress, except along the line. They were begun undissociated, and the cell is too small for widely split partials. One dislocation takes the defect.", "method": "Plane-wave PAW DFT in our DFT code, at 0 K, with no vibrations or spin–orbit coupling. Every run has a cutoff of 330 eV (the middle of its fade, and below the program's default for many elements) and Gaussian smearing of 0.01 eV. r²SCAN relaxed the structures, at its own lattice. The values in HSE06 and a dielectric-dependent r²SCAN hybrid (8.5% exact exchange, which is 1/ε∞ in r²SCAN) are single points on those. Each supercell's energy follows our DFT code's search for lower electronic states, magnetic ones included. The reference is a perfect supercell of 576 atoms with the same length along the line. Forces are under 0.02 eV/Å, at the k-point (¼, ¼, ¼). Charged cells have Kumagai and Oba's correction, with r²SCAN's static permittivity (a mean of 11.7), and the two cells are aligned by the potential at the atoms farthest from the cores. A charge counts only where our own test finds its carriers bound to the defect, and not spread through the cell or along a core. A carrier that only a hybrid's own relaxation would trap is missed.", "search": "At the core the learned potential PET-MAD made 79 relaxations, from unlike sites and from random leaps. At each charge of the main search another learned potential relaxed 59 starts. DFT relaxed 16 structures: the lowest of those and some sites picked for their strain or bonding, and at other charges its own lowest and some with a bond opened, and some for their likeness to the crystal's best. The perfect crystal was searched likewise, with 3 in DFT.", "known_errors": "This kind of calculation missed its small check against measurements. In Si, r²SCAN binds neutral O 44% and neutral B 90% more strongly than measured, and neutral Au 53% more weakly, though measurements average over sites. A weaker check of sites, mostly against images of nitride alloys, passed with 9 of 10: in eight cases in GaN, AlN and diamond (four from one experiment) r²SCAN puts the solute on the observed side of the core, as its size alone would, and in GaN it picks the dislocation that gathers more Al, but not the one that gathers more Mg. Binding energies in other hosts, and the charge levels, are unchecked. In 15 repeats, a cell with 1.8 times the atoms changed r²SCAN's binding by 0.025 eV (3%) on average, and by up to 0.08 eV (20%) for a charged dopant in GaAs. In 5, a longer line changed it by 0.016 eV (1%) on average. In 29 random cases, two searches from different seeds, one twice as wide and neither with exchanges of atoms, gave main values within 0.05 eV in 25. For a vacancy and an interstitial in SiC they differed by 0.6 and 0.7 eV (19 and 66%). In 6 cases the energy at some charge differed by over 0.1 eV, so the other charges and the levels are less sure. On 67 bindings in 14 semiconductors, r²SCAN in VASP differed by 0.024 eV (2%) on average, and at most by 0.18 eV (43%), for Cu in InP. That leaves out five in which VASP ended in another spin state, and those in which it gave no value. In 58 tests of r²SCAN, PBEsol and RPBE on small cells, these settings gave forces within 0.5% of those at 600 eV with the default cores.", "doubts": ["Some of these results are doubtful; see the notes after them."], "charge": {"at_the_core": -1, "in_the_perfect_crystal": 1}, "binding_energy_eV": {"r²SCAN": 1.13, "HSE06": 1.33, "dielectric-dependent r²SCAN hybrid": 1.25}, "agreement": "All find attraction. They span 0.20 eV, or 16% of their mean size.", "by_charge": {"+1": {"r²SCAN at the core": "4 Si at 2.26–2.33 Å, 0.0 μB, and metastable, as freeing carriers to a band gains 0.37 eV", "r²SCAN in the perfect crystal": "4 Si at 2.33 Å, 0.0 μB"}, "0": {"r²SCAN at the core": "5 Si at 2.31–2.86 Å, 1.0 μB", "r²SCAN in the perfect crystal": "4 Si at 2.31–2.33 Å, 1.0 μB", "binding_eV": {"r²SCAN": 1.11, "HSE06": 1.29}}, "−1": {"r²SCAN at the core": "4 Si at 2.27–2.35 Å, 0.0 μB", "r²SCAN in the perfect crystal": "4 Si at 2.29–2.30 Å, 0.0 μB", "binding_eV": {"r²SCAN": 1.51, "HSE06": 1.64}}}, "charge_levels": {"about": "Transitions between the charges that count, in eV above the perfect crystal's valence edge, so with no shallow, hydrogen-like ones. HSE06 has only the charges that r²SCAN makes stable in or near its gap, at the core or in the crystal. The core's are given only within the window in which the clean core stays neutral, as judged by the clean array's bands and by opening a bond to trap two carriers.", "r²SCAN": {"crystal's_gap": 0.77, "in_the_perfect_crystal": {"+1/0": 0.43, "0/−1": 0.72}, "window": [0.21, 0.34], "at_the_core": "none found", "binding_eV_with_the_Fermi_level_at_the_window's_ends": [0.89, 1.04]}, "HSE06": {"crystal's_gap": 1.15, "in_the_perfect_crystal": {"+1/0": 0.59, "0/−1": 0.88}, "window": [0.23, 0.73], "at_the_core": {"0/−1": 0.53}, "binding_eV_with_the_Fermi_level_at_the_window's_ends": [0.94, 1.49]}}, "by_place": {"about": "r²SCAN's binding at each unlike place that it relaxed, with the charge 0 there and in the perfect crystal. It leaves out 3 where the defect didn't hold that charge or the other dislocation changed, which may be lower.", "columns": ["x from the core's middle (Å)", "y", "the clean site's volume (% over the crystal's)", "nearest atoms", "binding (eV)"], "rows": [[-1.4, 2.0, -0.3, "5 Si at 2.31–2.86 Å", 1.11], [-1.6, 3.3, -5.9, "5 Si at 2.29–2.68 Å", 1.05], [-0.2, 0.2, 1.1, "6 Si at 2.30–2.84 Å", 0.86], [-1.8, 3.3, -9.1, "4 Si at 2.27–2.29 Å", 0.71]]}, "structures_in_r²SCAN": {"about": "Of the main states. Atoms are given in Å from the guest, with z along the line, and at the core y normal to {111}. The crystal's nearest neighbours are 2.36 Å apart. A Löwdin charge depends on its basis, and suits only a comparison of the two places.", "clean_core": {"period_ang": 7.7, "in_7.70_ang_of_line": {"rings_of_3_4_5_or_7_atoms": {"5": 5, "7": 6}, "atoms_without_their_four_usual_neighbours": {}}, "shortest_and_longest_bonds_ang": {"Si–Si": [2.28, 2.54]}, "least_and_greatest_bond_angle_deg": [91, 138]}, "at_the_core": {"ang_from_the_core's_middle": 2.5, "side": "the extra half-plane's (compressed)", "clean_site's_Voronoi_volume_percent_over_the_crystal's": -0.3, "clean_site's_neighbours": {"Si": 4}, "electron's_potential_energy_at_the_clean_site_over_the_far_atoms'_eV": 0.26, "nearest_atoms": "4 Si at 2.27–2.35 Å", "ang_off_its_site": 0.44, "host_atoms_that_moved_over_0.3_bonds": 0, "Lowdin_charge_e": 0.13, "moment_added_to_the_cell_muB": 0.0, "charge_correction_eV": 0.06, "atoms": ["Rh 0.00 0.00 0.00", "Si -0.81 1.02 1.85", "Si 1.94 1.09 -0.47", "Si -0.69 1.23 -1.85", "Si 0.54 -1.70 1.52", "Si -1.23 -2.89 0.59", "Si -2.79 0.25 -1.69", "Si 3.14 0.36 1.38", "Si -2.36 -2.08 -1.42", "Si 2.79 -1.94 1.11", "Si -2.93 0.15 2.12", "Si 0.08 0.48 3.91", "Si -0.97 3.35 1.83", "Si 0.11 0.59 -3.91", "Si 3.16 0.35 -2.39", "Si 2.22 3.39 -0.35", "Si -4.02 0.96 0.18", "Si -0.97 3.50 -1.99", "Si -2.57 -2.20 2.40"]}, "in_the_perfect_crystal": {"nearest_atoms": "4 Si at 2.33 Å", "ang_off_its_site": 0.0, "host_atoms_that_moved_over_0.3_bonds": 0, "Lowdin_charge_e": 0.17, "moment_added_to_the_cell_muB": 0.0, "charge_correction_eV": 0.06, "atoms": ["Rh 0.00 0.00 0.00", "Si -2.19 -0.78 0.00", "Si 0.00 2.33 0.00", "Si 1.10 -0.78 1.90", "Si 1.10 -0.78 -1.90", "Si -1.11 3.12 1.93", "Si -3.32 0.01 1.93", "Si -1.12 3.12 -1.93", "Si 2.23 3.12 0.00", "Si -0.01 0.01 3.84", "Si 3.33 0.01 1.91", "Si -3.32 0.01 -1.93", "Si 3.33 0.01 -1.91", "Si -2.20 -3.15 0.00", "Si 1.10 -3.15 1.91", "Si -0.01 0.01 -3.84", "Si 1.10 -3.15 -1.91"]}}, "notes_on_the_results": {"doubts": ["In r²SCAN the clean cell would itself take up charge at that Fermi level, so the neutral line isn't the true reference there."]}, "run_times": ["r²SCAN relaxation of the host alone in the dipole's cell, with a search for lower electronic states, in our DFT code (576 atoms): 521 s on 32 vCPUs (Intel Xeon).", "a search of a defect's sites and shapes, with the learned potential PET-MAD, 2 runs (576 atoms): 221 to 410 s each on 16 vCPUs (AMD EPYC).", "r²SCAN relaxation of the defect in the dipole's cell, with a search for lower electronic states, in our DFT code, 16 runs (576 atoms): 34 to 157 s each on one H100.", "relaxations with a learned potential, and not DFT, 6 runs (576 atoms): 4 to 11 s each on one shared H100.", "HSE06 single point of the defect in the dipole's cell, with a search for lower electronic states, in our DFT code, 3 runs (576 atoms): 59 to 68 s each on one H100.", "HSE06 single point of the host alone in the dipole's cell, with a search for lower electronic states, in our DFT code (576 atoms): 46 s on one H200.", "r²SCAN relaxation of carriers that the clean core traps, in the dipole's cell, with a search for lower electronic states, in our DFT code, 2 runs (576 atoms): 480 to 506 s each on 32 vCPUs (AMD EPYC).", "dielectric-dependent r²SCAN hybrid single point of the defect in the dipole's cell, with a search for lower electronic states, in our DFT code (576 atoms): 76 s on one H100.", "dielectric-dependent r²SCAN hybrid single point of the host alone in the dipole's cell, with a search for lower electronic states, in our DFT code (576 atoms): 60 s on one H200.", "r²SCAN relaxation of the host alone in the perfect supercell, with a search for lower electronic states, in our DFT code (576 atoms): 321 s on 32 vCPUs (AMD EPYC).", "r²SCAN relaxation of the defect in the perfect supercell, with a search for lower electronic states, in our DFT code, 3 runs (576 atoms): 690 to 1,535 s each on 32 vCPUs (AMD EPYC, Intel Xeon).", "HSE06 single point of the defect in the perfect supercell, with a search for lower electronic states, in our DFT code, 3 runs (576 atoms): 50 to 73 s each on one H200.", "HSE06 single point of the host alone in the perfect supercell, with a search for lower electronic states, in our DFT code (576 atoms): 47 s on one H100.", "dielectric-dependent r²SCAN hybrid single point of the defect in the perfect supercell, with a search for lower electronic states, in our DFT code (576 atoms): 66 s on one H200.", "dielectric-dependent r²SCAN hybrid single point of the host alone in the perfect supercell, with a search for lower electronic states, in our DFT code (576 atoms): 56 s on one H200."]}